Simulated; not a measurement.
{"formula": "LiBeH3", "space_group": "P-1", "property": "spin–orbit splittings at the band edges", "method": {"name": "r²SCAN with spin–orbit coupling", "program": "dft", "known_error": "In our tests on 11 semiconductors with no atom heavier than tellurium, r²SCAN's split-off energies were typically 5% under the measured ones (in Carrier and Wei, arXiv:cond-mat/0403409), while its gaps are usually too narrow, and its spin splittings have had only one test against measurement (Sakano et al., arXiv:1205.3005)."}, "notes": ["The bands, and so the gap, were made self-consistent with spin–orbit coupling, with no atom moved.", "The crystal has an inversion, which with time reversal keeps every level twofold, so no band's spins are split.", "Coordinates of k are in the reciprocal axes of the conventional cell.", "The remaining notes are on the crystal's structure and ground state.", "The gap in r²SCAN is typically 20 to 30% too narrow, by our tests."], "structure": {"cell": {"a": 6.037, "b": 6.163, "c": 6.802, "alpha": 103.87, "beta": 97.1, "gamma": 90.35}, "sites": [["Li", "2i", 0.0116, 0.2516, 0.0056], ["Li", "2i", 0.2418, 0.9318, 0.6874], ["Li", "2i", 0.2538, 0.4254, 0.7023], ["Be", "2i", 0.2253, 0.1166, 0.317], ["Be", "2i", 0.2285, 0.548, 0.3249], ["Be", "2i", 0.4361, 0.7814, 0.125], ["H", "2i", 0.0262, 0.0363, 0.186], ["H", "2i", 0.0284, 0.5639, 0.1964], ["H", "2i", 0.2043, 0.1345, 0.5213], ["H", "2i", 0.2237, 0.6337, 0.5355], ["H", "2i", 0.2928, 0.7292, 0.9373], ["H", "2i", 0.2894, 0.3202, 0.2708], ["H", "2i", 0.33, 0.2231, 0.8889], ["H", "2i", 0.4223, 0.6343, 0.2608], ["H", "2i", 0.4227, 0.0018, 0.2569]], "relaxed_in": "r²SCAN", "starting_structure": "a calculated one from the Alexandria database"}, "values": {"r²SCAN_gap_without_the_coupling_eV": 5.4, "r²SCAN_gap_with_the_coupling_eV": 5.4, "valence_top_at": "near k = (0.23, 0.04, 0.08)", "conduction_bottom_at": "zone-boundary point k = (0.5, 0, −0.5)", "valence_spin_splitting_meV": 0, "valence_spin_splitting_coefficient_α_eV_Å": 0, "conduction_spin_splitting_meV": 0, "conduction_spin_splitting_coefficient_α_eV_Å": 0}, "ground_state": {"method": "r²SCAN", "program": "dft", "energy_above_hull_meV_per_atom": 1, "magnetic_order": "none"}, "notes_on_the_results": {"notes": ["Without the coupling, neither edge is a threefold level that lies clear of the other bands, so no split-off energy is given."]}, "run_times": {"this_property": ["r²SCAN+SOC single point with band energies (30 atoms, 36 k-points, with a search for the band edges over many further k-points): 11 s on 16 vCPUs (AMD EPYC)."]}}